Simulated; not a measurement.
{"formula": "BaPdZnSb2", "space_group": "P4/nmm", "property": "electric field gradients and quadrupole couplings", "method": {"name": "r²SCAN+rVV10", "program": "our DFT code", "known_error": "In our tests on 74 crystals, 83 quadrupole couplings of various elements lay typically 10% from the measured ones, and within 25% four times in five, though small ones can be far off."}, "notes": ["The gradients are for atoms at rest. Vzz is the tensor's principal value of largest size. A coupling is the size of eQVzz/h, for the isotope's tabulated quadrupole moment Q (Stone, IAEA, INDC(NDS)-0833, 2021). A site's number counts its element's sites in the structure's order.", "Spin–orbit coupling is left out, which can move the gradients at and beside Sb. In our tests it moved some heavy elements' by next to nothing, and Bi's in Bi₂Se₃ by over half.", "The gradient at Pd is what is left of large parts that cancel. In our repeats of gradients over 0.3 × 10²¹ V/m² that passed our other checks, our DFT code's and VASP's sizes differed by over a quarter at 3 of 36 sites of Pd and 12 of 55 of Pt."], "caution": "Some of these results are doubtful; see the notes after them.", "values": {"sites": {"Ba": {"Vzz_1e21_V_per_m2": 4.12, "asymmetry": 0.0, "isotope": "137Ba", "quadrupole_coupling_size_MHz": 23.5, "highest_NQR_line_MHz": 11.8}, "Pd": {"Vzz_1e21_V_per_m2": -2.99, "asymmetry": 0.0, "isotope": "105Pd", "quadrupole_coupling_size_MHz": 47.7, "highest_NQR_line_MHz": 14.3}, "Zn": {"Vzz_1e21_V_per_m2": -0.51, "asymmetry": 0.0, "isotope": "67Zn", "quadrupole_coupling_size_MHz": 1.49, "highest_NQR_line_MHz": 0.447}, "Sb1": {"Vzz_1e21_V_per_m2": -25.1, "asymmetry": 0.0, "Vzz_axis": "along c", "isotope": "121Sb", "quadrupole_coupling_size_MHz": 330, "highest_NQR_line_MHz": 98.9}, "Sb2": {"Vzz_1e21_V_per_m2": -3.54, "asymmetry": 0.0, "Vzz_axis": "along c (towards a neighbouring Pd)", "isotope": "121Sb", "quadrupole_coupling_size_MHz": 46.5, "highest_NQR_line_MHz": 14.0}}}, "structure": {"origin_choice": 2, "cell": {"a": 4.784, "c": 10.863}, "sites": [["Ba", "2c", 0.25, 0.25, 0.2527], ["Pd", "2c", 0.25, 0.25, 0.6191], ["Zn", "2a", 0.75, 0.25, 0], ["Sb", "2b", 0.75, 0.25, 0.5], ["Sb", "2c", 0.25, 0.25, 0.8698]], "relaxed_in": "r²SCAN+rVV10", "starting_structure": "a calculated one from the Open Quantum Materials Database"}, "ground_state": {"method": "r²SCAN+rVV10", "program": "our DFT code", "energy_above_hull_meV_per_atom": 14, "magnetic_order": "none"}, "notes_on_the_results": {"notes": ["By Löwdin's projections, Sb1's p orbital along the axis of Vzz holds 1.29 electrons, and the two across it 1.05 each on average; Sb2's p orbital along the axis of Vzz holds 1.40 electrons, and the two across it 1.38 each on average. These counts move charge from anions to cations, so they compare only between sites with like neighbours, and to about 0.03 electron. In our tests such counts followed large changes of a gradient, but not always those of about 10%.", "At Ba, Pd and Zn, a coarser mesh of k-points may change the gradient by up to a quarter, or by 0.04 × 10²¹ V/m² where it is small."]}, "run_times": {"this_property": ["Our DFT code, r²SCAN+rVV10 single point with electric field gradients, 2 runs (10 atoms): 11 s (768 k-points) and 20 s (1,620 k-points) on 16 vCPUs (AMD EPYC).", "Our DFT code, r²SCAN+rVV10 single point (10 atoms, 384 k-points): 41 s on 4 vCPUs (AMD EPYC).", "Together these used 11 vCPU-minutes."]}}